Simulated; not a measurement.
{"reaction": "Si(NC4H8)(OMe)3 → Si(OMe)3 + NC4H8", "what": "Loss of NC4H8 from trimethoxy(pyrrolidino)silane as a radical, in the gas", "ligands": {"NC4H8": "pyrrolidino", "OMe": "methoxo"}, "about": "Each species is calculated as one uncharged molecule in vacuum, in its lowest form found, whatever its form in a real solid, liquid or vapour. Molecules are chosen to fill series, and some have never been made.", "series": ["Loss of X from Si(OMe)3X as a radical, in the gas", "Loss of NC4H8 from Si(NC4H8)Z3 as a radical, in the gas"], "method": {"program": "The DFT code, in Gaussian basis sets, with all electrons and scalar relativity (X2C).", "structures": "Shapes, conformers and spins were searched with the learned potential OrbMol-v2. The lowest few of each spin were then relaxed in PBE0-D3(BJ), which also gave the harmonic vibrations. That used x2c-TZVPPall on C and H, and the energies' basis on other atoms.", "energies": "Single points on those structures, each with a search for lower electronic states, in x2c-TZVPPall (quadruple zeta from K on) with added diffuse functions, and with no counterpoise correction. Open shells are unrestricted, and so is a singlet where that lowers it. Each species has the spin that is lowest in ωB97M-V, which is the main method. ωB97M(2) is a double hybrid.", "CCSD(T)": "On restricted Hartree–Fock orbitals, in x2c-TZVPPall, plus MP2's change on going to x2c-QZVPPall with added diffuse functions. Hf to Hg instead have cc-pwCVTZ-PP and cc-pwCVQZ-PP, with core potentials. The valence is correlated, with any shells just under it, and the rest is frozen. It isn't extrapolated to a complete basis.", "thermal_terms": "An ideal gas at 1 bar, of rigid rotors with PBE0-D3(BJ)'s unscaled harmonic vibrations. The entropy of modes under about 100 cm⁻¹ is damped by Grimme's formula. Only one conformer counts, so entropies and free energies of floppy molecules are rough. All the methods share these terms, and the spin–orbit shift.", "charges_and_bond_orders": "Intrinsic charges and spin populations come from the DFT code's own form of intrinsic atomic orbitals, and bond orders are Wiberg–Mayer indices in similar orbitals.", "spin_orbit_coupling": "Only degenerate radicals' first-order lowering is counted, from their PBE0 orbitals, or for a free atom from the DFT code's built-in PBE atom."}, "check_against_measurements": "This reaction counts as unchecked, as the check had too few cases like it. On 36 measured main-group bond enthalpies (nearly all to H, halogens or alkyls, and none of them to Ga or In), ωB97M-V is off by a mean of 10 kJ/mol (3.1%), and passes the marks that were set beforehand.", "check_of_the_search": "Of 139 random reactions that were searched again, with 2.5 times the effort and other random starts, 0 of 263 species and 2 of 32 saddles came out over 4 kJ/mol lower. The largest fall in a barrier was 41 kJ/mol (13%). The reaction enthalpies moved by a mean of 0.1 kJ/mol (0.04%). That leaves out 1 whose repeat hadn't ended.", "products_less_reactants": {"enthalpy_at_298_K_kJ_per_mol": {"ωB97M-V": 430.5, "PBE0-D3(BJ)": 399.9, "r²SCAN-D4": 383.7, "ωB97M(2)": 429.0, "CCSD(T)": 428.0}, "agreement": "The 5 values agree on its sign. They span 47 kJ/mol, or 11% of ωB97M-V's.", "its_parts_kJ_per_mol": {"ωB97M-V electronic energy": 444.7, "spin–orbit shift": 0.0, "PBE0-D3(BJ) zero-point energy": -15.7, "heating to 298 K": 1.5}, "PBE0-D3(BJ)_entropy_at_298_K_J_per_mol_K": 194, "ωB97M-V_Gibbs_energy_at_1_bar_kJ_per_mol": {"298 K": 373, "500 K": 332, "700 K": 291}, "D3(BJ)_dispersion's_part_of_PBE0's_value_kJ_per_mol": 19.9}, "the_broken_bond_in_PBE0-D3(BJ)": {"ligand": "NC4H8", "distances_Å": {"Si–N": 1.694}, "bond_order": 0.84, "relaxed_force_constant_N_per_m": 473, "ligand's_intrinsic_charge_e": -0.36, "ligand's_Bader_charge_e": -0.77, "electronic_energy_to_part_the_unrelaxed_fragments_kJ_per_mol": 431, "their_relaxation_afterwards_kJ_per_mol": {"the rest": -5, "the ligand": -13}}, "ceilings_on_the_rate": {"method": "A rough ceiling, as no path was searched: the equilibrium constant, times the rate at which the two products would rejoin if every collision of hard spheres 5 Å across did so, and at most kT/h. A barrier to rejoining, a change of spin or the need to line up makes the real rate lower, perhaps by powers of ten. It's the forward rate alone, in the high-pressure limit, so a small molecule at a reactor's pressure can be far slower, and a surface far faster. The rates aren't checked against measurements, and an error of 10 kJ/mol changes one 8-fold at 300 °C. The methods share their entropies, whose error can be tenfold too, and isn't in the spread.", "200 °C": {"log10_of_the_rate_per_s": {"ωB97M-V": -27.5, "PBE0-D3(BJ)": -24.1, "r²SCAN-D4": -22.3, "ωB97M(2)": -27.3, "CCSD(T)": -27.2}, "spread_across_methods_in_powers_of_ten": 5.2, "in_ωB97M-V": {"set_by": "the products' parting", "ΔH_kJ_per_mol": 429, "log10_of_the_prefactor_of_exp(−ΔH/RT)_per_s": 19.9}}, "300 °C": {"log10_of_the_rate_per_s": {"ωB97M-V": -19.2, "PBE0-D3(BJ)": -16.4, "r²SCAN-D4": -14.9, "ωB97M(2)": -19.0, "CCSD(T)": -18.9}, "spread_across_methods_in_powers_of_ten": 4.3, "in_ωB97M-V": {"set_by": "the products' parting", "ΔH_kJ_per_mol": 429, "log10_of_the_prefactor_of_exp(−ΔH/RT)_per_s": 19.9}}, "400 °C": {"log10_of_the_rate_per_s": {"ωB97M-V": -13.3, "PBE0-D3(BJ)": -11.0, "r²SCAN-D4": -9.7, "ωB97M(2)": -13.2, "CCSD(T)": -13.1}, "spread_across_methods_in_powers_of_ten": 3.6, "in_ωB97M-V": {"set_by": "the products' parting", "ΔH_kJ_per_mol": 428, "log10_of_the_prefactor_of_exp(−ΔH/RT)_per_s": 19.9}}}, "species": [{"species": "Si(NC4H8)(OMe)3", "name": "trimethoxy(pyrrolidino)silane", "formula": "C7H17NO3Si", "spin": "singlet", "starts_relaxed": {"by the learned potential": 32, "by DFT, until clearly higher": 3}, "in_PBE0-D3(BJ)": {"bonds_to_the_centre": [{"ligand": "NC4H8", "count": 1, "distances_Å": {"Si–N": 1.694}, "bond_order": 0.84, "relaxed_force_constant_N_per_m": 473, "ligand's_intrinsic_charge_e": -0.36}, {"ligand": "OMe", "count": 2, "distances_Å": {"Si–O": 1.627}, "bond_order": 0.77, "relaxed_force_constant_N_per_m": 489, "ligand's_intrinsic_charge_e": -0.46}, {"ligand": "OMe", "count": 1, "distances_Å": {"Si–O": 1.637}, "bond_order": 0.75, "relaxed_force_constant_N_per_m": 464, "ligand's_intrinsic_charge_e": -0.47}], "angles_degrees": {"N–Si–O": [106, 109, 117], "O–Si–O": [105, 106, 115]}, "centre's_charge_e": {"intrinsic": 1.74, "Bader": 3.24}, "dipole_moment_D": 1.23, "highest_filled_level_eV": -6.19, "orbital_gap_eV": 5.98, "zero_point_energy_kJ_per_mol": 654.0, "entropy_at_298_K_J_per_mol_K": 533, "strongest_harmonic_infrared_bands_[cm⁻¹,km/mol]": [[1124, 141], [1144, 260], [1154, 380], [1219, 298], [3019, 135]], "atoms_Å": "Si 0.000 0.000 0.000; C 2.074 1.934 2.841; C 1.686 3.059 1.892; C 1.468 2.309 0.588; N 0.844 1.064 1.012; C 1.173 0.778 2.410; H 3.124 1.671 2.687; H 1.947 2.188 3.894; H 0.748 3.522 2.213; H 2.443 3.840 1.811; H 2.434 2.142 0.091; H 0.833 2.851 -0.117; H 0.261 0.737 3.014; H 1.678 -0.186 2.525; C -1.616 -2.055 0.619; O -0.976 -0.853 0.983; H -2.377 -1.882 -0.148; H -0.899 -2.786 0.239; H -2.103 -2.462 1.506; C 1.776 -0.770 -1.860; O 0.880 -1.100 -0.826; H 2.171 -1.695 -2.280; H 2.616 -0.176 -1.484; H 1.276 -0.208 -2.654; C -1.724 1.860 -0.852; O -0.778 0.861 -1.155; H -2.721 1.426 -0.741; H -1.477 2.390 0.074; H -1.747 2.580 -1.672"}}, {"species": "Si(OMe)3", "name": "trimethoxosilicon", "formula": "C3H9O3Si", "spin": "doublet", "⟨S²⟩_in_ωB97M-V": 0.751, "starts_relaxed": {"by the learned potential": 32, "by DFT, until clearly higher": 2}, "in_PBE0-D3(BJ)": {"bonds_to_the_centre": [{"ligand": "OMe", "count": 3, "distances_Å": {"Si–O": 1.635}, "bond_order": 0.82, "relaxed_force_constant_N_per_m": 456, "ligand's_intrinsic_charge_e": -0.45}], "angles_degrees": {"O–Si–O": [108]}, "centre's_charge_e": {"intrinsic": 1.34, "Bader": 2.45}, "centre's_intrinsic_spin_population": 0.73, "dipole_moment_D": 0.55, "highest_filled_level_eV": -5.62, "orbital_gap_eV": 3.81, "zero_point_energy_kJ_per_mol": 335.6, "entropy_at_298_K_J_per_mol_K": 427, "strongest_harmonic_infrared_bands_[cm⁻¹,km/mol]": [[823, 181], [1141, 726], [1209, 246], [3029, 204], [3098, 80]], "atoms_Å": "Si 0.000 0.000 0.000; C 1.445 -1.307 1.879; O 1.193 -0.985 0.527; H 1.682 -0.411 2.458; H 2.299 -1.983 1.908; H 0.588 -1.808 2.337; C 0.248 -0.805 -2.572; O 0.193 0.224 -1.608; H 0.373 -0.341 -3.551; H 1.093 -1.473 -2.386; H -0.674 -1.394 -2.581; C -0.594 2.602 0.453; O 0.165 1.447 0.743; H -0.453 2.915 -0.584; H -1.661 2.433 0.629; H -0.255 3.400 1.113"}}, {"species": "NC4H8", "name": "the neutral radical of the pyrrolidino ligand", "formula": "C4H8N", "smiles": "C1CC[N]C1", "spin": "doublet", "⟨S²⟩_in_ωB97M-V": 0.754}], "run_times": ["search over shapes, conformers and spins, with the learned potential OrbMol-v2, 3 runs (13 to 29 atoms): 18 to 169 s each on 4 vCPUs (AMD EPYC).", "PBE0-D3(BJ) relaxations and vibrations, in the DFT code (29 atoms): 174 s on 16 vCPUs (AMD EPYC).", "single points in four functionals, with PBE0's charges and bond orders, in the DFT code (29 atoms): 115 s on 16 vCPUs (AMD EPYC).", "PBE0-D3(BJ) relaxations and vibrations, in the DFT code (16 atoms): 60 s on 8 vCPUs (AMD EPYC).", "single points in four functionals, with PBE0's charges and bond orders, in the DFT code (16 atoms): 38 s on 8 vCPUs (AMD EPYC).", "PBE0-D3(BJ) relaxations and vibrations, in the DFT code (13 atoms): 39 s on 4 vCPUs (AMD EPYC).", "single points in four functionals, with PBE0's charges and bond orders, in the DFT code (13 atoms): 62 s on 4 vCPUs (AMD EPYC).", "CCSD(T) in a triple-zeta basis, and MP2 in a quadruple-zeta one, in the DFT code (29 atoms): 48 s on one H200.", "CCSD(T) in a triple-zeta basis, and MP2 in a quadruple-zeta one, in the DFT code, 2 runs (13 to 16 atoms): 80 to 532 s each on 16 vCPUs (AMD EPYC).", "PBE0-D3(BJ) single points of the two unrelaxed fragments, in the DFT code (16 atoms): 17 s on 8 vCPUs (Intel Xeon)."]}